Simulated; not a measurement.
{"formula": "Sr3Ag2Sn", "space_group": "Cmmm", "property": "Mössbauer parameters", "of": {"nucleus": "119Sn"}, "method": {"name": "r²SCAN", "program": "dft", "known_error": "In our tests its isomer shifts missed 27 measured ones by 0.12 mm/s on average, and its splittings were typically a quarter off, and too large for tin(II)."}, "notes": ["The parameters are for atoms at rest. Velocities are for the γ ray of 23.87 keV. The splitting has the sign of eQVzz, for the excited level's tabulated quadrupole moment Q of −132 mb (Stone, IAEA, INDC(NDS)-0833, 2021).", "The isomer shift is against CaSnO₃ or SnO₂, from the density at the nucleus by a straight line that is fitted to the measured shifts of 27 sites. How well it ranks similar crystals hasn't been tested.", "Spin–orbit coupling is left out, which can move the gradients at and beside Sn. In our tests it moved some heavy elements' by next to nothing, and Bi's in Bi₂Se₃ by over half."], "values": {"sites": {"Sn": {"isomer_shift_mm_per_s": 2.11, "quadrupole_splitting_mm_per_s": -1.0, "Vzz_1e21_V_per_m2": 12.1, "asymmetry": 0.05, "Vzz_axis": "along c"}}}, "structure": {"cell": {"a": 5.608, "b": 16.81, "c": 3.927}, "sites": [["Sr", "2a", 0, 0, 0], ["Sr", "4i", 0, 0.3317, 0], ["Ag", "4j", 0, 0.167, 0.5], ["Sn", "2c", 0.5, 0, 0.5]], "relaxed_in": "r²SCAN", "starting_structure": "a calculated one from the Alexandria database"}, "ground_state": {"method": "r²SCAN", "program": "dft", "energy_above_hull_meV_per_atom": 98, "magnetic_order": "none"}, "notes_on_the_results": {"notes": ["By Löwdin's projections, Sn's valence shell holds 1.37 s and 3.10 p electrons, of which the p orbital along the axis of Vzz holds 0.89 electrons, and the two across it 1.11 each on average. These counts move charge from anions to cations, so they compare only between sites with like neighbours, and to about 0.03 electron. In our tests such counts followed large changes of a gradient, but not always those of about 10%. In a few test crystals an s electron was worth about +3.6 mm/s of shift, and a p electron −0.4."]}, "run_times": {"this_property": ["r²SCAN single point with electric field gradients, 2 runs (6 atoms): 8 s (1,080 k-points) and 15 s (2,176 k-points) on 16 vCPUs (AMD EPYC).", "r²SCAN single point (6 atoms, 486 k-points): 26 s on 4 vCPUs (AMD EPYC).", "Together these used 7.9 vCPU-minutes."]}}